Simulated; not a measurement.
{"formula": "Ti7P4", "space_group": "C2/m", "property": "electric field gradients and quadrupole couplings", "method": {"name": "r²SCAN", "program": "dft", "known_error": "In our tests on 74 crystals, none a known magnet or with a U, 83 quadrupole couplings lay typically 10% from the measured ones, but small ones can be far off, and in four salts with nearly degenerate d orbitals Fe's Mössbauer splittings were mostly 1.6 to 3 times too large."}, "notes": ["The gradients are for atoms at rest. Vzz is the tensor's principal value of largest size. A coupling is the size of eQVzz/h, for the isotope's tabulated quadrupole moment Q (Stone, IAEA, INDC(NDS)-0833, 2021). A site's number counts its element's sites in the structure's order.", "The gradients are those of the magnetic state, whose order, uneven filling of the orbitals or slight distortion can give a site a gradient or an asymmetry that the structure's symmetry forbids. Where it makes a site's atoms differ, the largest is given. An NQR line leaves out the hyperfine field of that order, which would split it."], "caution": "Some of these results are doubtful; see the notes after them.", "values": {"sites": {"Ti1": {"Vzz_1e21_V_per_m2": 3.02, "asymmetry": 0.72, "Vzz_axis": "towards a neighbouring P", "isotope": "49Ti", "quadrupole_coupling_size_MHz": 18.0, "highest_NQR_line_MHz": 3.65}, "Ti2": {"Vzz_1e21_V_per_m2": 2.74, "asymmetry": 0.0, "Vzz_axis": "at 71° to its shortest bond (to P)", "isotope": "49Ti", "quadrupole_coupling_size_MHz": 16.4, "highest_NQR_line_MHz": 3.5}, "Ti3": {"Vzz_1e21_V_per_m2": 3.88, "asymmetry": 0.46, "Vzz_axis": "along b", "isotope": "49Ti", "quadrupole_coupling_size_MHz": 23.2, "highest_NQR_line_MHz": 4.86}, "Ti4": {"Vzz_1e21_V_per_m2": -0.79, "asymmetry": 0.48, "Vzz_axis": "towards a neighbouring P", "isotope": "49Ti", "quadrupole_coupling_size_MHz": 4.72, "highest_NQR_line_MHz": 0.988}, "Ti5": {"Vzz_1e21_V_per_m2": 1.64, "asymmetry": 0.87, "Vzz_axis": "towards a neighbouring P", "isotope": "49Ti", "quadrupole_coupling_size_MHz": 9.82, "highest_NQR_line_MHz": 1.93}, "Ti6": {"Vzz_1e21_V_per_m2": 3.75, "asymmetry": 0.93, "Vzz_axis": "along b", "isotope": "49Ti", "quadrupole_coupling_size_MHz": 22.4, "highest_NQR_line_MHz": 4.35}, "Ti7": {"Vzz_1e21_V_per_m2": -0.64, "asymmetry": 0.76, "Vzz_axis": "at 46° to its shortest bond (to P)", "isotope": "49Ti", "quadrupole_coupling_size_MHz": 3.83, "highest_NQR_line_MHz": 0.77}, "Ti8": {"Vzz_1e21_V_per_m2": 2.83, "asymmetry": 0.55, "Vzz_axis": "at 67° to its shortest bond (to P)", "isotope": "49Ti", "quadrupole_coupling_size_MHz": 16.9, "highest_NQR_line_MHz": 3.51}, "P1": {"Vzz_1e21_V_per_m2": -2.05, "asymmetry": 0.46}, "P2": {"Vzz_1e21_V_per_m2": 1.89, "asymmetry": 0.59}, "P3": {"Vzz_1e21_V_per_m2": -0.88, "asymmetry": 0.44}, "P4": {"Vzz_1e21_V_per_m2": 2.48, "asymmetry": 0.87}}}, "structure": {"cell": {"a": 14.6, "b": 3.398, "c": 13.604, "beta": 104.76}, "sites": [["Ti", "2a", 0, 0, 0], ["Ti", "2d", 0, 0.5, 0.5], ["Ti", "4i", 0.0036, 0, 0.6631], ["Ti", "4i", 0.179, 0, 0.5416], ["Ti", "4i", 0.1964, 0, 0.3075], ["Ti", "4i", 0.2054, 0, 0.7941], ["Ti", "4i", 0.3396, 0, 0.0317], ["Ti", "4i", 0.4293, 0, 0.8301], ["P", "4i", 0.0616, 0, 0.8498], ["P", "4i", 0.1782, 0, 0.1097], ["P", "4i", 0.3697, 0, 0.3426], ["P", "4i", 0.3728, 0, 0.6042]], "relaxed_in": "r²SCAN", "starting_structure": "a calculated one from the Materials Project"}, "ground_state": {"method": "r²SCAN", "program": "dft", "energy_above_hull_meV_per_atom": 0, "magnetic_order": "ferromagnetic", "kind_of_order_is_decided_in_this_method": false}, "notes_on_the_results": {"notes": ["At P1, P2, P3 and P4, a coarser mesh of k-points may change the gradient by up to a quarter, or by 0.04 × 10²¹ V/m² where it is small.", "Where the asymmetry is near 1, Vzz's sign and axis say little.", "The remaining notes are on the crystal's structure and ground state.", "The magnetic order is undecided, since the lowest states are too close to rank with confidence. DFT often gives a metal weak moments that the real one lacks, so this one's may not be real."]}, "run_times": {"this_property": ["r²SCAN single point with electric field gradients, 2 runs (22 atoms, spin-polarised): 86 s (324 k-points) and 1.8 min (640 k-points) on 16 vCPUs (AMD EPYC)."]}}